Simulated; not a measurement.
{"material": "amorphous Ge₀.₉Si₀.₁O₁.₇₁N₀.₁₉ on GaN", "family": "amorphous insulators on GaN and silicon carbide", "design": {"channel": "GaN", "host": "Ge", "guest": "Si", "share": 0.1, "nitrogen": 0.1}, "what": "one periodic stack of amorphous Ge₀.₉Si₀.₁O₁.₇₁N₀.₁₉ and GaN(0001), with two interfaces", "formula": "Ga120Ge37H18N128O79Si4", "method": "Quenched from the melt with the learned potential PET-MAD, and partly relaxed in r²SCAN with the channel's inner planes held. The barriers use this stack's line-up, HSE06 edges for the channel, and dielectric-dependent PBE0 edges for the vibrating glass. The channel is two mirrored halves, whose backs are capped with hydrogen and face each other across a gap.", "check_against_measurements": {"summary": "Barriers for holes were compared with 18 photoemission values from three groups, mostly of simple oxides on GaN. A change of insulator within one group's values was 0.63 eV off, against 1.03 eV for predicting no change, but among the metal oxides alone it was hardly better than predicting no change. Barriers for electrons failed the same check (1.6 eV off, no better than no change), and oxynitrides, the interface's own dipole and the other properties are unchecked.", "properties": {"barrier for holes": {"bar": "missed, with an error in a change of 0.63 eV, where 0.5 was allowed and predicting no change gives 1.03", "least_change_taken_as_resolved": "0.65 eV"}}, "failed": {"barrier for electrons": "an error in a change of 1.63 eV, against a bar of 0.50 and 1.60 for predicting no change"}}, "known_limit": "Against 12 measured cases on GaN and SiC, ten of this method's conduction edges were within about 0.8 eV, as often high as low. MgO's was about 3 eV too low, and that of an oxide of Al and Ti 1.5 eV too high. So a change in the barrier for electrons between insulators was no better than predicting none.", "caveats": ["By our own rule, a cell is partly crystallised if its cations' strongest Bragg peak is over half a perfect crystal's. Glassy ones have 0.15 to 0.4 of it, and some lie between.", "The hybrid's gaps of these glasses can miss those of real films by about 2 eV either way. Silica's is 9.9 eV against a measured 8.9 (Afanas'ev and Stesmans, 2000), and MgO's barriers on GaN are 2.3 eV for holes and 0.1 for electrons, against a measured 1.2 and 2.8 (Supardan and colleagues, 2019)."], "quench_ps": 14.7, "partly_crystallised": false, "strongest_bragg_peak_of_the_cations": 0.306, "barriers_ev": {"electrons": 1.476, "holes": 1.5}, "r2scan_gap_at_one_k_point_ev": 0.046, "largest_force_left_ev_angstrom": 0.072, "structure_from_learned_potential": {"lattice_angstrom": [[9.567, 5.524, 0.0], [-9.567, 5.524, 0.0], [0.0, 0.0, 48.055]], "sites_fractional": [["Ga", 0.0015, 0.4998, 0.5828], ["Ga", 0.1703, 0.8341, 0.5857], ["Ga", 0.0014, 0.0012, 0.5842], ["Ga", 0.1717, 0.3386, 0.5866], ["Ga", 0.3432, 0.6668, 0.5845], ["Ga", 0.3294, 0.1592, 0.5851], ["Ga", 0.5163, 0.5002, 0.5873], ["Ga", 0.6734, 0.8354, 0.5839], ["Ga", 0.5038, 0.0036, 0.5837], ["Ga", 0.6706, 0.3297, 0.583], ["Ga", 0.8451, 0.6715, 0.5802], ["Ga", 0.8352, 0.1671, 0.5827], ["N", 0.1744, 0.6692, 0.5717], ["N", 0.3329, 0.9964, 0.5703], ["N", 0.1665, 0.1707, 0.5715], ["N", 0.3449, 0.4995, 0.5721], ["N", 0.5067, 0.8368, 0.5711], ["N", 0.499, 0.3274, 0.5719], ["N", 0.6733, 0.6691, 0.5705], ["N", 0.8354, 0.9995, 0.5697], ["N", 0.6692, 0.1656, 0.5692], ["N", 0.8368, 0.4984, 0.5683], ["N", 0.0114, 0.84, 0.5696], ["N", 0.0045, 0.3346, 0.5708], ["Ga", 0.1682, 0.668, 0.5306], ["Ga", 0.3326, 0.9993, 0.5302], ["Ga", 0.1665, 0.1677, 0.5308], ["Ga", 0.3351, 0.4991, 0.5312], ["Ga", 0.5011, 0.8342, 0.5303], ["Ga", 0.4993, 0.3325, 0.5309], ["Ga", 0.6663, 0.6665, 0.53], ["Ga", 0.8335, 0.9995, 0.5297], ["Ga", 0.6668, 0.1665, 0.5295], ["Ga", 0.8337, 0.499, 0.5289], ["Ga", 0.0027, 0.8352, 0.5296], ["Ga", 0.0012, 0.3334, 0.5302], ["N", 0.0, 0.5, 0.5165], ["N", 0.1667, 0.8333, 0.5165], ["N", 0.0, 0.0, 0.5165], ["N", 0.1667, 0.3333, 0.5165], ["N", 0.3333, 0.6667, 0.5165], ["N", 0.3333, 0.1667, 0.5165], ["N", 0.5, 0.5, 0.5165], ["N", 0.6667, 0.8333, 0.5165], ["N", 0.5, 0.0, 0.5165], ["N", 0.6667, 0.3333, 0.5165], ["N", 0.8333, 0.6667, 0.5165], ["N", 0.8333, 0.1667, 0.5165], ["Ga", 0.0, 0.5, 0.4758], ["Ga", 0.1667, 0.8333, 0.4758], ["Ga", 0.0, 0.0, 0.4758], ["Ga", 0.1667, 0.3333, 0.4758], ["Ga", 0.3333, 0.6667, 0.4758], ["Ga", 0.3333, 0.1667, 0.4758], ["Ga", 0.5, 0.5, 0.4758], ["Ga", 0.6667, 0.8333, 0.4758], ["Ga", 0.5, 0.0, 0.4758], ["Ga", 0.6667, 0.3333, 0.4758], ["Ga", 0.8333, 0.6667, 0.4758], ["Ga", 0.8333, 0.1667, 0.4758], ["N", 0.1667, 0.6667, 0.4625], ["N", 0.3333, 1.0, 0.4625], ["N", 0.1667, 0.1667, 0.4625], ["N", 0.3333, 0.5, 0.4625], ["N", 0.5, 0.8333, 0.4625], ["N", 0.5, 0.3333, 0.4625], ["N", 0.6667, 0.6667, 0.4625], ["N", 0.8333, 1.0, 0.4625], ["N", 0.6667, 0.1667, 0.4625], ["N", 0.8333, 0.5, 0.4625], ["N", 0.0, 0.8333, 0.4625], ["N", 1.0, 0.3333, 0.4625], ["Ga", 0.1667, 0.6667, 0.4217], ["Ga", 0.3333, 1.0, 0.4217], ["Ga", 0.1667, 0.1667, 0.4217], ["Ga", 0.3333, 0.5, 0.4217], ["Ga", 0.5, 0.8333, 0.4217], ["Ga", 0.5, 0.3333, 0.4217], ["Ga", 0.6667, 0.6667, 0.4217], ["Ga", 0.8333, 1.0, 0.4217], ["Ga", 0.6667, 0.1667, 0.4217], ["Ga", 0.8333, 0.5, 0.4217], ["Ga", 0.0, 0.8333, 0.4217], ["Ga", 1.0, 0.3333, 0.4217], ["N", 0.0, 0.5, 0.4084], ["N", 0.1667, 0.8333, 0.4084], ["N", 0.0, 0.0, 0.4084], ["N", 0.1667, 0.3333, 0.4084], ["N", 0.3333, 0.6667, 0.4084], ["N", 0.3333, 0.1667, 0.4084], ["N", 0.5, 0.5, 0.4084], ["N", 0.6667, 0.8333, 0.4084], ["N", 0.5, 0.0, 0.4084], ["N", 0.6667, 0.3333, 0.4084], ["N", 0.8333, 0.6667, 0.4084], ["N", 0.8333, 0.1667, 0.4084], ["Ga", 0.0, 0.5, 0.3677], ["Ga", 0.1667, 0.8333, 0.3677], ["Ga", 0.0, 0.0, 0.3677], ["Ga", 0.1667, 0.3333, 0.3677], ["Ga", 0.3333, 0.6667, 0.3677], ["Ga", 0.3333, 0.1667, 0.3677], ["Ga", 0.5, 0.5, 0.3677], ["Ga", 0.6667, 0.8333, 0.3677], ["Ga", 0.5, 0.0, 0.3677], ["Ga", 0.6667, 0.3333, 0.3677], ["Ga", 0.8333, 0.6667, 0.3677], ["Ga", 0.8333, 0.1667, 0.3677], ["N", 0.1667, 0.6667, 0.3544], ["N", 0.3333, 1.0, 0.3544], ["N", 0.1667, 0.1667, 0.3544], ["N", 0.3333, 0.5, 0.3544], ["N", 0.5, 0.8333, 0.3544], ["N", 0.5, 0.3333, 0.3544], ["N", 0.6667, 0.6667, 0.3544], ["N", 0.8333, 1.0, 0.3544], ["N", 0.6667, 0.1667, 0.3544], ["N", 0.8333, 0.5, 0.3544], ["N", 0.0, 0.8333, 0.3544], ["N", 1.0, 0.3333, 0.3544], ["H", 0.3333, 1.0, 0.3331], ["H", 0.1667, 0.1667, 0.3331], ["H", 0.3333, 0.5, 0.3331], ["H", 0.5, 0.8333, 0.3331], ["H", 0.6667, 0.6667, 0.3331], ["H", 0.6667, 0.1667, 0.3331], ["H", 0.8333, 0.5, 0.3331], ["H", 0.0, 0.8333, 0.3331], ["H", 1.0, 0.3333, 0.3331], ["Ga", 0.0064, 0.5004, 0.9968], ["Ga", 0.1649, 0.83, 0.001], ["Ga", 0.9977, 0.0038, 0.0014], ["Ga", 0.1675, 0.3324, 0.9998], ["Ga", 0.3398, 0.6685, 0.0002], ["Ga", 0.3283, 0.1624, 0.0004], ["Ga", 0.503, 0.503, 0.9997], ["Ga", 0.6711, 0.8375, 0.002], ["Ga", 0.5043, 0.0041, 0.9979], ["Ga", 0.6699, 0.3389, 0.9988], ["Ga", 0.8357, 0.6682, 0.0022], ["Ga", 0.8246, 0.1618, 0.002], ["N", 0.1701, 0.6663, 0.0129], ["N", 0.3319, 0.9983, 0.0131], ["N", 0.1674, 0.1681, 0.0139], ["N", 0.334, 0.4979, 0.0133], ["N", 0.5032, 0.8393, 0.0135], ["N", 0.4963, 0.3319, 0.012], ["N", 0.6668, 0.6659, 0.0148], ["N", 0.8343, 0.0001, 0.0159], ["N", 0.6616, 0.1717, 0.0139], ["N", 0.8414, 0.5004, 0.0134], ["N", 0.0034, 0.8388, 0.0134], ["N", 0.9981, 0.3306, 0.012], ["Ga", 0.1667, 0.6658, 0.0536], ["Ga", 0.3337, 0.9998, 0.0537], ["Ga", 0.1671, 0.1673, 0.0542], ["Ga", 0.3338, 0.4997, 0.0538], ["Ga", 0.5005, 0.8349, 0.0538], ["Ga", 0.4999, 0.3334, 0.0533], ["Ga", 0.6664, 0.6664, 0.0546], ["Ga", 0.8334, 0.9997, 0.0552], ["Ga", 0.665, 0.1672, 0.0539], ["Ga", 0.8348, 0.499, 0.0536], ["Ga", 0.0007, 0.8344, 0.0542], ["Ga", 0.9997, 0.3335, 0.0532], ["N", 0.0, 0.5, 0.0674], ["N", 0.1667, 0.8333, 0.0674], ["N", 0.0, 0.0, 0.0674], ["N", 0.1667, 0.3333, 0.0674], ["N", 0.3333, 0.6667, 0.0674], ["N", 0.3333, 0.1667, 0.0674], ["N", 0.5, 0.5, 0.0674], ["N", 0.6667, 0.8333, 0.0674], ["N", 0.5, 0.0, 0.0674], ["N", 0.6667, 0.3333, 0.0674], ["N", 0.8333, 0.6667, 0.0674], ["N", 0.8333, 0.1667, 0.0674], ["Ga", 0.0, 0.5, 0.1081], ["Ga", 0.1667, 0.8333, 0.1081], ["Ga", 0.0, 0.0, 0.1081], ["Ga", 0.1667, 0.3333, 0.1081], ["Ga", 0.3333, 0.6667, 0.1081], ["Ga", 0.3333, 0.1667, 0.1081], ["Ga", 0.5, 0.5, 0.1081], ["Ga", 0.6667, 0.8333, 0.1081], ["Ga", 0.5, 0.0, 0.1081], ["Ga", 0.6667, 0.3333, 0.1081], ["Ga", 0.8333, 0.6667, 0.1081], ["Ga", 0.8333, 0.1667, 0.1081], ["N", 0.1667, 0.6667, 0.1214], ["N", 0.3333, 1.0, 0.1214], ["N", 0.1667, 0.1667, 0.1214], ["N", 0.3333, 0.5, 0.1214], ["N", 0.5, 0.8333, 0.1214], ["N", 0.5, 0.3333, 0.1214], ["N", 0.6667, 0.6667, 0.1214], ["N", 0.8333, 1.0, 0.1214], ["N", 0.6667, 0.1667, 0.1214], ["N", 0.8333, 0.5, 0.1214], ["N", 0.0, 0.8333, 0.1214], ["N", 1.0, 0.3333, 0.1214], ["Ga", 0.1667, 0.6667, 0.1621], ["Ga", 0.3333, 1.0, 0.1621], ["Ga", 0.1667, 0.1667, 0.1621], ["Ga", 0.3333, 0.5, 0.1621], ["Ga", 0.5, 0.8333, 0.1621], ["Ga", 0.5, 0.3333, 0.1621], ["Ga", 0.6667, 0.6667, 0.1621], ["Ga", 0.8333, 1.0, 0.1621], ["Ga", 0.6667, 0.1667, 0.1621], ["Ga", 0.8333, 0.5, 0.1621], ["Ga", 0.0, 0.8333, 0.1621], ["Ga", 1.0, 0.3333, 0.1621], ["N", 0.0, 0.5, 0.1755], ["N", 0.1667, 0.8333, 0.1755], ["N", 0.0, 0.0, 0.1755], ["N", 0.1667, 0.3333, 0.1755], ["N", 0.3333, 0.6667, 0.1755], ["N", 0.3333, 0.1667, 0.1755], ["N", 0.5, 0.5, 0.1755], ["N", 0.6667, 0.8333, 0.1755], ["N", 0.5, 0.0, 0.1755], ["N", 0.6667, 0.3333, 0.1755], ["N", 0.8333, 0.6667, 0.1755], ["N", 0.8333, 0.1667, 0.1755], ["Ga", 0.0, 0.5, 0.2162], ["Ga", 0.1667, 0.8333, 0.2162], ["Ga", 0.0, 0.0, 0.2162], ["Ga", 0.1667, 0.3333, 0.2162], ["Ga", 0.3333, 0.6667, 0.2162], ["Ga", 0.3333, 0.1667, 0.2162], ["Ga", 0.5, 0.5, 0.2162], ["Ga", 0.6667, 0.8333, 0.2162], ["Ga", 0.5, 0.0, 0.2162], ["Ga", 0.6667, 0.3333, 0.2162], ["Ga", 0.8333, 0.6667, 0.2162], ["Ga", 0.8333, 0.1667, 0.2162], ["N", 0.1667, 0.6667, 0.2295], ["N", 0.3333, 1.0, 0.2295], ["N", 0.1667, 0.1667, 0.2295], ["N", 0.3333, 0.5, 0.2295], ["N", 0.5, 0.8333, 0.2295], ["N", 0.5, 0.3333, 0.2295], ["N", 0.6667, 0.6667, 0.2295], ["N", 0.8333, 1.0, 0.2295], ["N", 0.6667, 0.1667, 0.2295], ["N", 0.8333, 0.5, 0.2295], ["N", 0.0, 0.8333, 0.2295], ["N", 1.0, 0.3333, 0.2295], ["H", 0.3333, 1.0, 0.2507], ["H", 0.1667, 0.1667, 0.2507], ["H", 0.3333, 0.5, 0.2507], ["H", 0.5, 0.8333, 0.2507], ["H", 0.6667, 0.6667, 0.2507], ["H", 0.6667, 0.1667, 0.2507], ["H", 0.8333, 0.5, 0.2507], ["H", 0.0, 0.8333, 0.2507], ["H", 1.0, 0.3333, 0.2507], ["N", 0.2156, 0.3822, 0.8542], ["Ge", 0.8231, 0.1617, 0.6541], ["N", 0.8674, 0.5463, 0.6627], ["O", 0.7286, 0.9175, 0.8083], ["N", 0.3715, 0.0337, 0.6717], ["N", 0.7155, 0.5795, 0.9126], ["O", 0.5524, 0.2779, 0.9018], ["Ge", 0.6111, 0.4472, 0.8874], ["Ge", 0.9137, 0.965, 0.8906], ["O", 0.9736, 0.6265, 0.9177], ["Ge", 0.8698, 0.6351, 0.7757], ["O", 0.5213, 0.7227, 0.9141], ["Ge", 0.5358, 0.6927, 0.9487], ["O", 0.8125, 0.1277, 0.619], ["Si", 0.7969, 0.9418, 0.7241], ["O", 0.7981, 0.7523, 0.6671], ["Si", 0.0811, 0.3774, 0.9415], ["O", 0.5448, 0.8864, 0.7596], ["Ge", 0.838, 0.0521, 0.9456], ["Ge", 0.0391, 0.6412, 0.644], ["Ge", 0.1178, 0.6608, 0.9365], ["O", 0.002, 0.1494, 0.8803], ["O", 0.0384, 0.5123, 0.621], ["Ge", 0.8216, 0.0487, 0.8331], ["N", 0.1559, 0.6024, 0.6666], ["Ge", 0.1104, 0.3591, 0.8222], ["O", 0.3879, 0.7159, 0.7075], ["O", 0.2564, 0.1085, 0.62], ["O", 0.0278, 0.6508, 0.8652], ["O", 0.1472, 0.4327, 0.9106], ["O", 0.3689, 0.9769, 0.7789], ["O", 0.6691, 0.3702, 0.9617], ["Ge", 0.8074, 0.2227, 0.7423], ["O", 0.716, 0.1248, 0.8397], ["O", 0.0004, 0.7555, 0.7075], ["O", 0.8005, 0.8941, 0.756], ["Ge", 0.3208, 0.8356, 0.8015], ["O", 0.9603, 0.2789, 0.7616], ["Ge", 0.2185, 0.5817, 0.7002], ["O", 0.517, 0.8767, 0.6589], ["O", 0.4766, 0.0336, 0.6195], ["O", 0.5458, 0.6583, 0.7754], ["O", 0.4714, 0.0314, 0.7211], ["O", 0.9388, 0.2327, 0.9355], ["O", 0.6652, 0.8139, 0.6245], ["O", 0.5456, 0.539, 0.9604], ["O", 0.7189, 0.4721, 0.7655], ["O", 0.6879, 0.8256, 0.9642], ["Ge", 0.457, 0.1052, 0.8904], ["Ge", 0.8904, 0.6471, 0.8867], ["Ge", 0.3869, 0.5367, 0.8579], ["O", 0.3067, 0.6861, 0.7865], ["O", 0.0499, 0.4771, 0.8238], ["O", 0.956, 0.9454, 0.62], ["Ge", 0.7407, 0.5062, 0.6329], ["O", 0.232, 0.437, 0.6839], ["Ge", 0.4214, 0.7876, 0.8982], ["O", 0.9481, 0.9798, 0.7126], ["O", 0.0459, 0.9923, 0.9181], ["O", 0.5027, 0.2795, 0.7282], ["O", 0.4689, 0.465, 0.8771], ["O", 0.3082, 0.0271, 0.9118], ["O", 0.4617, 0.5938, 0.8257], ["O", 0.9202, 0.8148, 0.8801], ["O", 0.4573, 0.1189, 0.8536], ["Ge", 0.3206, 0.3691, 0.7057], ["O", 0.0893, 0.9633, 0.6678], ["O", 0.6759, 0.1625, 0.6671], ["Ge", 0.6551, 0.8421, 0.7771], ["O", 0.4627, 0.5305, 0.7163], ["O", 0.3821, 0.6664, 0.9639], ["O", 0.9677, 0.3102, 0.666], ["O", 0.2826, 0.7688, 0.9203], ["Ge", 0.1208, 0.4347, 0.6492], ["O", 0.1423, 0.519, 0.733], ["Ge", 0.1527, 0.302, 0.8881], ["O", 0.4642, 0.0109, 0.9608], ["Ge", 0.542, 0.018, 0.8488], ["O", 0.7831, 0.0812, 0.7218], ["N", 0.5125, 0.9699, 0.8867], ["O", 0.7364, 0.0793, 0.9695], ["Si", 0.5127, 0.6807, 0.701], ["N", 0.0709, 0.5094, 0.9589], ["O", 0.6682, 0.1694, 0.766], ["Ge", 0.3104, 0.9762, 0.9456], ["O", 0.1751, 0.3252, 0.9607], ["O", 0.1598, 0.7837, 0.8163], ["O", 0.7873, 0.9569, 0.9156], ["O", 0.8034, 0.9382, 0.8601], ["O", 0.8515, 0.6668, 0.9652], ["O", 0.3385, 0.2453, 0.6877], ["Ge", 0.8334, 0.892, 0.6455], ["O", 0.9886, 0.0575, 0.9647], ["Ge", 0.1385, 0.3841, 0.7547], ["Ge", 0.2337, 0.9979, 0.647], ["O", 0.1662, 0.8185, 0.9604], ["O", 0.4574, 0.8824, 0.8254], ["O", 0.8258, 0.0134, 0.6671], ["O", 0.7554, 0.506, 0.8651], ["O", 0.1789, 0.361, 0.6247], ["O", 0.5133, 0.6507, 0.6676], ["O", 0.1606, 0.8193, 0.6281], ["O", 0.7096, 0.5455, 0.7096], ["Ge", 0.1471, 0.137, 0.9386], ["O", 0.8798, 0.5841, 0.8103], ["O", 0.362, 0.6728, 0.8702], ["O", 0.5907, 0.5136, 0.6231], ["O", 0.9805, 0.1827, 0.8195], ["N", 0.2246, 0.4112, 0.7893], ["O", 0.7996, 0.3509, 0.7223], ["Ge", 0.7125, 0.5321, 0.9475], ["O", 0.2077, 0.3008, 0.7344], ["O", 0.8858, 0.6534, 0.6162], ["O", 0.2497, 0.2621, 0.9128], ["O", 0.7134, 0.3476, 0.6198], ["O", 0.2242, 0.0256, 0.7236], ["O", 0.6615, 0.8072, 0.7104], ["Ge", 0.8469, 0.6534, 0.6884], ["Ge", 0.5087, 0.0217, 0.7557], ["Ge", 0.3853, 0.5848, 0.7934], ["O", 0.3869, 0.6691, 0.6212], ["Ge", 0.5148, 0.0319, 0.6546], ["O", 0.2642, 0.1052, 0.9615], ["Ge", 0.0744, 0.9387, 0.7043], ["Ge", 0.3899, 0.1262, 0.7065], ["Si", 0.5123, 0.7481, 0.6427], ["Ge", 0.6783, 0.4053, 0.7319], ["Ge", 0.0268, 0.621, 0.8301]]}, "structure_after_r2scan": {"lattice_angstrom": [[9.567, 5.524, 0.0], [-9.567, 5.524, 0.0], [0.0, 0.0, 48.055]], "sites_fractional": [["Ga", 0.9994, 0.4978, 0.5824], ["Ga", 0.1688, 0.8329, 0.5852], ["Ga", 0.999, 0.999, 0.5844], ["Ga", 0.1692, 0.3375, 0.5864], ["Ga", 0.3402, 0.6662, 0.5843], ["Ga", 0.3256, 0.1571, 0.5848], ["Ga", 0.5123, 0.4985, 0.5867], ["Ga", 0.6708, 0.8342, 0.5839], ["Ga", 0.5013, 0.0023, 0.5834], ["Ga", 0.6675, 0.3278, 0.5827], ["Ga", 0.8432, 0.6704, 0.5806], ["Ga", 0.8328, 0.1651, 0.5824], ["N", 0.1715, 0.6674, 0.5716], ["N", 0.3308, 0.9955, 0.57], ["N", 0.1632, 0.1693, 0.5714], ["N", 0.3423, 0.4989, 0.5721], ["N", 0.5046, 0.8354, 0.571], ["N", 0.4958, 0.3257, 0.5718], ["N", 0.6719, 0.668, 0.5708], ["N", 0.8334, 0.998, 0.5697], ["N", 0.6669, 0.1643, 0.5691], ["N", 0.8344, 0.497, 0.5685], ["N", 0.009, 0.8377, 0.5698], ["N", 0.002, 0.3328, 0.5706], ["Ga", 0.1679, 0.6679, 0.5304], ["Ga", 0.3325, 0.9993, 0.5299], ["Ga", 0.1659, 0.1674, 0.5307], ["Ga", 0.3347, 0.4991, 0.5311], ["Ga", 0.5009, 0.8341, 0.5302], ["Ga", 0.4987, 0.3322, 0.5307], ["Ga", 0.6664, 0.6666, 0.5301], ["Ga", 0.8333, 0.9993, 0.5297], ["Ga", 0.6665, 0.1663, 0.5294], ["Ga", 0.8333, 0.499, 0.5289], ["Ga", 0.0023, 0.8349, 0.5296], ["Ga", 0.0007, 0.333, 0.5301], ["N", 0.0, 0.5, 0.5165], ["N", 0.1667, 0.8333, 0.5165], ["N", 0.0, 0.0, 0.5165], ["N", 0.1667, 0.3333, 0.5165], ["N", 0.3333, 0.6667, 0.5165], ["N", 0.3333, 0.1667, 0.5165], ["N", 0.5, 0.5, 0.5165], ["N", 0.6667, 0.8333, 0.5165], ["N", 0.5, 0.0, 0.5165], ["N", 0.6667, 0.3333, 0.5165], ["N", 0.8333, 0.6667, 0.5165], ["N", 0.8333, 0.1667, 0.5165], ["Ga", 0.0, 0.5, 0.4758], ["Ga", 0.1667, 0.8333, 0.4758], ["Ga", 0.0, 0.0, 0.4758], ["Ga", 0.1667, 0.3333, 0.4758], ["Ga", 0.3333, 0.6667, 0.4758], ["Ga", 0.3333, 0.1667, 0.4758], ["Ga", 0.5, 0.5, 0.4758], ["Ga", 0.6667, 0.8333, 0.4758], ["Ga", 0.5, 0.0, 0.4758], ["Ga", 0.6667, 0.3333, 0.4758], ["Ga", 0.8333, 0.6667, 0.4758], ["Ga", 0.8333, 0.1667, 0.4758], ["N", 0.1667, 0.6667, 0.4625], ["N", 0.3333, 1.0, 0.4625], ["N", 0.1667, 0.1667, 0.4625], ["N", 0.3333, 0.5, 0.4625], ["N", 0.5, 0.8333, 0.4625], ["N", 0.5, 0.3333, 0.4625], ["N", 0.6667, 0.6667, 0.4625], ["N", 0.8333, 1.0, 0.4625], ["N", 0.6667, 0.1667, 0.4625], ["N", 0.8333, 0.5, 0.4625], ["N", 0.0, 0.8333, 0.4625], ["N", 1.0, 0.3333, 0.4625], ["Ga", 0.1667, 0.6667, 0.4217], ["Ga", 0.3333, 1.0, 0.4217], ["Ga", 0.1667, 0.1667, 0.4217], ["Ga", 0.3333, 0.5, 0.4217], ["Ga", 0.5, 0.8333, 0.4217], ["Ga", 0.5, 0.3333, 0.4217], ["Ga", 0.6667, 0.6667, 0.4217], ["Ga", 0.8333, 1.0, 0.4217], ["Ga", 0.6667, 0.1667, 0.4217], ["Ga", 0.8333, 0.5, 0.4217], ["Ga", 0.0, 0.8333, 0.4217], ["Ga", 1.0, 0.3333, 0.4217], ["N", 0.0, 0.5, 0.4084], ["N", 0.1667, 0.8333, 0.4084], ["N", 0.0, 0.0, 0.4084], ["N", 0.1667, 0.3333, 0.4084], ["N", 0.3333, 0.6667, 0.4084], ["N", 0.3333, 0.1667, 0.4084], ["N", 0.5, 0.5, 0.4084], ["N", 0.6667, 0.8333, 0.4084], ["N", 0.5, 0.0, 0.4084], ["N", 0.6667, 0.3333, 0.4084], ["N", 0.8333, 0.6667, 0.4084], ["N", 0.8333, 0.1667, 0.4084], ["Ga", 0.0, 0.5, 0.3677], ["Ga", 0.1667, 0.8333, 0.3677], ["Ga", 0.0, 0.0, 0.3677], ["Ga", 0.1667, 0.3333, 0.3677], ["Ga", 0.3333, 0.6667, 0.3677], ["Ga", 0.3333, 0.1667, 0.3677], ["Ga", 0.5, 0.5, 0.3677], ["Ga", 0.6667, 0.8333, 0.3677], ["Ga", 0.5, 0.0, 0.3677], ["Ga", 0.6667, 0.3333, 0.3677], ["Ga", 0.8333, 0.6667, 0.3677], ["Ga", 0.8333, 0.1667, 0.3677], ["N", 0.1667, 0.6667, 0.3544], ["N", 0.3333, 1.0, 0.3544], ["N", 0.1667, 0.1667, 0.3544], ["N", 0.3333, 0.5, 0.3544], ["N", 0.5, 0.8333, 0.3544], ["N", 0.5, 0.3333, 0.3544], ["N", 0.6667, 0.6667, 0.3544], ["N", 0.8333, 1.0, 0.3544], ["N", 0.6667, 0.1667, 0.3544], ["N", 0.8333, 0.5, 0.3544], ["N", 0.0, 0.8333, 0.3544], ["N", 1.0, 0.3333, 0.3544], ["H", 0.3333, 1.0, 0.3331], ["H", 0.1667, 0.1667, 0.3331], ["H", 0.3333, 0.5, 0.3331], ["H", 0.5, 0.8333, 0.3331], ["H", 0.6667, 0.6667, 0.3331], ["H", 0.6667, 0.1667, 0.3331], ["H", 0.8333, 0.5, 0.3331], ["H", 0.0, 0.8333, 0.3331], ["H", 1.0, 0.3333, 0.3331], ["Ga", 0.0031, 0.4996, 0.9969], ["Ga", 0.161, 0.8293, 0.0015], ["Ga", 0.9974, 0.0061, 0.0001], ["Ga", 0.1661, 0.3366, 0.0004], ["Ga", 0.3365, 0.6692, 0.001], ["Ga", 0.3233, 0.1602, 0.9994], ["Ga", 0.4989, 0.5027, 0.0], ["Ga", 0.668, 0.8362, 0.0021], ["Ga", 0.4995, 0.0024, 0.9983], ["Ga", 0.6662, 0.3391, 0.9985], ["Ga", 0.8333, 0.6688, 0.0018], ["Ga", 0.8236, 0.1637, 0.0021], ["N", 0.1663, 0.6656, 0.013], ["N", 0.3289, 0.998, 0.0129], ["N", 0.165, 0.169, 0.0133], ["N", 0.3337, 0.5008, 0.014], ["N", 0.5013, 0.8396, 0.0138], ["N", 0.4922, 0.3308, 0.0116], ["N", 0.6647, 0.6656, 0.0146], ["N", 0.8335, 0.0008, 0.015], ["N", 0.6588, 0.1712, 0.0134], ["N", 0.838, 0.5009, 0.0129], ["N", 0.0001, 0.8396, 0.0131], ["N", 0.9955, 0.3321, 0.0127], ["Ga", 0.1661, 0.6656, 0.0538], ["Ga", 0.3335, 0.0, 0.0537], ["Ga", 0.1667, 0.1671, 0.0539], ["Ga", 0.3339, 0.5, 0.0542], ["Ga", 0.5002, 0.8348, 0.0541], ["Ga", 0.4989, 0.3329, 0.0532], ["Ga", 0.6661, 0.6662, 0.0546], ["Ga", 0.8337, 0.9999, 0.0548], ["Ga", 0.6646, 0.1672, 0.0538], ["Ga", 0.8345, 0.4993, 0.0534], ["Ga", 0.9999, 0.8346, 0.0541], ["Ga", 0.9994, 0.3339, 0.0535], ["N", 0.0, 0.5, 0.0674], ["N", 0.1667, 0.8333, 0.0674], ["N", 0.0, 0.0, 0.0674], ["N", 0.1667, 0.3333, 0.0674], ["N", 0.3333, 0.6667, 0.0674], ["N", 0.3333, 0.1667, 0.0674], ["N", 0.5, 0.5, 0.0674], ["N", 0.6667, 0.8333, 0.0674], ["N", 0.5, 0.0, 0.0674], ["N", 0.6667, 0.3333, 0.0674], ["N", 0.8333, 0.6667, 0.0674], ["N", 0.8333, 0.1667, 0.0674], ["Ga", 0.0, 0.5, 0.1081], ["Ga", 0.1667, 0.8333, 0.1081], ["Ga", 0.0, 0.0, 0.1081], ["Ga", 0.1667, 0.3333, 0.1081], ["Ga", 0.3333, 0.6667, 0.1081], ["Ga", 0.3333, 0.1667, 0.1081], ["Ga", 0.5, 0.5, 0.1081], ["Ga", 0.6667, 0.8333, 0.1081], ["Ga", 0.5, 0.0, 0.1081], ["Ga", 0.6667, 0.3333, 0.1081], ["Ga", 0.8333, 0.6667, 0.1081], ["Ga", 0.8333, 0.1667, 0.1081], ["N", 0.1667, 0.6667, 0.1214], ["N", 0.3333, 1.0, 0.1214], ["N", 0.1667, 0.1667, 0.1214], ["N", 0.3333, 0.5, 0.1214], ["N", 0.5, 0.8333, 0.1214], ["N", 0.5, 0.3333, 0.1214], ["N", 0.6667, 0.6667, 0.1214], ["N", 0.8333, 1.0, 0.1214], ["N", 0.6667, 0.1667, 0.1214], ["N", 0.8333, 0.5, 0.1214], ["N", 0.0, 0.8333, 0.1214], ["N", 1.0, 0.3333, 0.1214], ["Ga", 0.1667, 0.6667, 0.1621], ["Ga", 0.3333, 1.0, 0.1621], ["Ga", 0.1667, 0.1667, 0.1621], ["Ga", 0.3333, 0.5, 0.1621], ["Ga", 0.5, 0.8333, 0.1621], ["Ga", 0.5, 0.3333, 0.1621], ["Ga", 0.6667, 0.6667, 0.1621], ["Ga", 0.8333, 1.0, 0.1621], ["Ga", 0.6667, 0.1667, 0.1621], ["Ga", 0.8333, 0.5, 0.1621], ["Ga", 0.0, 0.8333, 0.1621], ["Ga", 1.0, 0.3333, 0.1621], ["N", 0.0, 0.5, 0.1755], ["N", 0.1667, 0.8333, 0.1755], ["N", 0.0, 0.0, 0.1755], ["N", 0.1667, 0.3333, 0.1755], ["N", 0.3333, 0.6667, 0.1755], ["N", 0.3333, 0.1667, 0.1755], ["N", 0.5, 0.5, 0.1755], ["N", 0.6667, 0.8333, 0.1755], ["N", 0.5, 0.0, 0.1755], ["N", 0.6667, 0.3333, 0.1755], ["N", 0.8333, 0.6667, 0.1755], ["N", 0.8333, 0.1667, 0.1755], ["Ga", 0.0, 0.5, 0.2162], ["Ga", 0.1667, 0.8333, 0.2162], ["Ga", 0.0, 0.0, 0.2162], ["Ga", 0.1667, 0.3333, 0.2162], ["Ga", 0.3333, 0.6667, 0.2162], ["Ga", 0.3333, 0.1667, 0.2162], ["Ga", 0.5, 0.5, 0.2162], ["Ga", 0.6667, 0.8333, 0.2162], ["Ga", 0.5, 0.0, 0.2162], ["Ga", 0.6667, 0.3333, 0.2162], ["Ga", 0.8333, 0.6667, 0.2162], ["Ga", 0.8333, 0.1667, 0.2162], ["N", 0.1667, 0.6667, 0.2295], ["N", 0.3333, 1.0, 0.2295], ["N", 0.1667, 0.1667, 0.2295], ["N", 0.3333, 0.5, 0.2295], ["N", 0.5, 0.8333, 0.2295], ["N", 0.5, 0.3333, 0.2295], ["N", 0.6667, 0.6667, 0.2295], ["N", 0.8333, 1.0, 0.2295], ["N", 0.6667, 0.1667, 0.2295], ["N", 0.8333, 0.5, 0.2295], ["N", 0.0, 0.8333, 0.2295], ["N", 1.0, 0.3333, 0.2295], ["H", 0.3333, 1.0, 0.2507], ["H", 0.1667, 0.1667, 0.2507], ["H", 0.3333, 0.5, 0.2507], ["H", 0.5, 0.8333, 0.2507], ["H", 0.6667, 0.6667, 0.2507], ["H", 0.6667, 0.1667, 0.2507], ["H", 0.8333, 0.5, 0.2507], ["H", 0.0, 0.8333, 0.2507], ["H", 1.0, 0.3333, 0.2507], ["N", 0.1885, 0.3794, 0.8548], ["Ge", 0.8114, 0.1568, 0.6537], ["N", 0.8499, 0.5377, 0.6633], ["O", 0.6987, 0.9054, 0.808], ["N", 0.3603, 0.0349, 0.6703], ["N", 0.702, 0.5748, 0.9118], ["O", 0.528, 0.2771, 0.902], ["Ge", 0.5861, 0.4435, 0.8871], ["Ge", 0.8905, 0.9568, 0.8886], ["O", 0.9656, 0.638, 0.9154], ["Ge", 0.7899, 0.6111, 0.7806], ["O", 0.5066, 0.7248, 0.9142], ["Ge", 0.5211, 0.6969, 0.9492], ["O", 0.8015, 0.1222, 0.6186], ["Si", 0.7781, 0.9324, 0.7239], ["O", 0.7829, 0.7462, 0.6675], ["Si", 0.0836, 0.3832, 0.9416], ["O", 0.5201, 0.8714, 0.7579], ["Ge", 0.845, 0.0631, 0.9441], ["Ge", 0.0204, 0.6353, 0.6432], ["Ge", 0.0972, 0.6581, 0.9368], ["O", 0.9925, 0.1381, 0.878], ["O", 0.0253, 0.5061, 0.621], ["Ge", 0.7906, 0.0431, 0.8318], ["N", 0.135, 0.5962, 0.6669], ["Ge", 0.0848, 0.3503, 0.8224], ["O", 0.369, 0.7066, 0.7075], ["O", 0.2383, 0.0969, 0.6188], ["O", 0.0083, 0.6506, 0.8631], ["O", 0.1527, 0.44, 0.9106], ["O", 0.3453, 0.9647, 0.7771], ["O", 0.6583, 0.3713, 0.9613], ["Ge", 0.7863, 0.2114, 0.7424], ["O", 0.6827, 0.118, 0.8364], ["O", 0.985, 0.7499, 0.7078], ["O", 0.7789, 0.8832, 0.756], ["Ge", 0.2917, 0.8236, 0.7999], ["O", 0.9393, 0.2698, 0.7616], ["Ge", 0.1987, 0.5739, 0.7003], ["O", 0.5059, 0.8736, 0.6599], ["O", 0.465, 0.0247, 0.6191], ["O", 0.5269, 0.6456, 0.7763], ["O", 0.4562, 0.0279, 0.7198], ["O", 0.9517, 0.235, 0.9311], ["O", 0.6512, 0.8101, 0.6247], ["O", 0.5358, 0.5428, 0.96], ["O", 0.6812, 0.4453, 0.7662], ["O", 0.6733, 0.8295, 0.9641], ["Ge", 0.4367, 0.1051, 0.8902], ["Ge", 0.8733, 0.6467, 0.8851], ["Ge", 0.3596, 0.534, 0.8588], ["O", 0.2892, 0.677, 0.7863], ["O", 0.0135, 0.4621, 0.8221], ["O", 0.9355, 0.9255, 0.619], ["Ge", 0.7247, 0.4971, 0.6333], ["O", 0.214, 0.4315, 0.6838], ["Ge", 0.4079, 0.7907, 0.8983], ["O", 0.9309, 0.9723, 0.7129], ["O", 0.0241, 0.9591, 0.9135], ["O", 0.4824, 0.2744, 0.7261], ["O", 0.4452, 0.4655, 0.8784], ["O", 0.2929, 0.0262, 0.9131], ["O", 0.4392, 0.5883, 0.8267], ["O", 0.8764, 0.8001, 0.8747], ["O", 0.4322, 0.1193, 0.8535], ["Ge", 0.3003, 0.3619, 0.7053], ["O", 0.073, 0.9546, 0.6673], ["O", 0.6644, 0.1586, 0.6667], ["Ge", 0.6304, 0.8314, 0.7763], ["O", 0.4468, 0.5215, 0.7154], ["O", 0.3663, 0.668, 0.9639], ["O", 0.9552, 0.3058, 0.6655], ["O", 0.271, 0.7775, 0.9217], ["Ge", 0.1071, 0.4312, 0.6484], ["O", 0.1216, 0.5115, 0.7331], ["Ge", 0.1313, 0.294, 0.8893], ["O", 0.4596, 0.9961, 0.9605], ["Ge", 0.5118, 0.0141, 0.8478], ["O", 0.7638, 0.0716, 0.7217], ["N", 0.4923, 0.971, 0.8859], ["O", 0.7513, 0.1, 0.9677], ["Si", 0.4939, 0.6722, 0.7005], ["N", 0.0488, 0.5047, 0.9574], ["O", 0.645, 0.1545, 0.7657], ["Ge", 0.3047, 0.9538, 0.9448], ["O", 0.1746, 0.3463, 0.9628], ["O", 0.1207, 0.7637, 0.8106], ["O", 0.7781, 0.9563, 0.9156], ["O", 0.7686, 0.9419, 0.8608], ["O", 0.8401, 0.6686, 0.9643], ["O", 0.3121, 0.2347, 0.6872], ["Ge", 0.8194, 0.8852, 0.6454], ["O", 0.9918, 0.0528, 0.9616], ["Ge", 0.1176, 0.3764, 0.7547], ["Ge", 0.2168, 0.989, 0.6462], ["O", 0.1502, 0.81, 0.961], ["O", 0.4149, 0.8718, 0.8266], ["O", 0.8178, 0.0104, 0.6668], ["O", 0.733, 0.4971, 0.8654], ["O", 0.1695, 0.3588, 0.6245], ["O", 0.496, 0.6444, 0.6672], ["O", 0.1489, 0.8135, 0.6279], ["O", 0.7006, 0.5466, 0.7121], ["Ge", 0.1365, 0.0953, 0.9345], ["O", 0.8382, 0.5734, 0.8128], ["O", 0.3394, 0.6728, 0.8709], ["O", 0.5801, 0.5118, 0.6232], ["O", 0.9523, 0.1751, 0.8189], ["N", 0.2006, 0.4029, 0.7899], ["O", 0.7803, 0.3422, 0.7227], ["Ge", 0.6972, 0.5331, 0.9478], ["O", 0.1914, 0.2967, 0.7348], ["O", 0.8768, 0.6428, 0.617], ["O", 0.2248, 0.2449, 0.9136], ["O", 0.6969, 0.3391, 0.6201], ["O", 0.208, 0.0167, 0.7229], ["O", 0.6435, 0.7982, 0.7102], ["Ge", 0.8318, 0.6471, 0.6887], ["Ge", 0.4863, 0.0087, 0.7542], ["Ge", 0.3639, 0.5737, 0.7941], ["O", 0.3714, 0.6708, 0.6216], ["Ge", 0.5036, 0.0277, 0.6541], ["O", 0.2526, 0.0845, 0.961], ["Ge", 0.0572, 0.9324, 0.7039], ["Ge", 0.3706, 0.1195, 0.7052], ["Si", 0.4985, 0.7456, 0.6427], ["Ge", 0.6572, 0.394, 0.7307], ["Ge", 0.9991, 0.6101, 0.8283]]}, "definitions": "The barrier for holes is the channel's valence edge less the insulator's, and that for electrons is the insulator's conduction edge less the channel's. By our own rule, the glass's valence edge passes over one filled level for every 20 anions, which in oxides usually puts it 0.2 to 0.7 eV under the highest, and with nitrogen can put it further. Its conduction edge passes over up to as many empty levels that are spread over fewer than ten atoms.", "run_times": ["r²SCAN and HSE06 on the channel's crystal (4 atoms): 11 s on 16 vCPUs (Intel Xeon).", "melt, quench and vibrations of the glass with PET-MAD, 6 runs (116 atoms): 1,090 to 1,237 s each on 4 vCPUs (Intel Xeon).", "r²SCAN relaxation of the glass in the DFT code, 5 runs (116 atoms): 150 to 1,879 s each on 16 vCPUs (AMD EPYC, Intel Xeon).", "levels of the glass in the DFT code, once with HSE06 and twice with dielectric-dependent PBE0, 5 runs (116 atoms): 372 to 1,579 s each on 16 vCPUs (AMD EPYC, Intel Xeon).", "r²SCAN relaxation of the glass in the DFT code, with no result: 392 s on 16 vCPUs (AMD EPYC).", "melt and quench of the insulator on the channel with PET-MAD, 10 runs (296 atoms): 644 to 1,488 s each on 16 vCPUs (AMD EPYC, Intel Xeon).", "r²SCAN relaxation of the stack in the DFT code, 10 runs (386 atoms): 300 to 1,223 s each on 16 vCPUs (AMD EPYC)."]}